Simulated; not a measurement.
{"formula": "K2LaUTe4", "space_group": "P2/m", "property": "band gap", "method": {"name": "HSE06, without phonons or spin–orbit coupling", "program": "dft", "known_error": "We have no test on such magnets, and in our tests on four magnetic dioxides of actinides HSE06 missed the measured gap by 0.3 eV on average."}, "notes": ["Spin–orbit coupling, which is left out, splits the 5f bands of uranium, and may change this gap markedly.", "HSE06 with spin–orbit coupling isn't set up here for magnets.", "Coordinates of k are in the reciprocal axes of the conventional cell.", "The remaining notes are on the crystal's structure and ground state.", "A partly filled 5f shell has several states in r²SCAN, and a calculation can end in one that is up to 0.1 eV per atom above the lowest, with another gap and another ranking of the magnetic orders.", "The ground state's moments on uranium are the spins alone, without the orbital moments that spin–orbit coupling brings. The real moments on uranium, and their order, may be quite different, or they may vanish.", "The ground state's two gaps alone don't show whether spin–orbit coupling has inverted the bands.", "r²SCAN+rVV10 can choose the wrong magnetic order, or give one to a crystal that really has none."], "caution": "Some of these results are doubtful; see the notes after them.", "values": {"band_gap_eV": 1.22, "gap_type": "direct", "valence_top_at": "zone-boundary point k = (0.5, 0.5, −0.5)", "conduction_bottom_at": "zone-boundary point k = (0.5, 0.5, −0.5)", "least_direct_gap_eV": 1.22, "band_gap_with_spin_orbit_eV": null}, "structure": {"cell": {"a": 8.044, "b": 4.643, "c": 8.521, "beta": 108.34}, "sites": [["K", "1a", 0, 0, 0], ["K", "1e", 0.5, 0.5, 0], ["La", "1f", 0, 0.5, 0.5], ["U", "1g", 0.5, 0, 0.5], ["Te", "2m", 0.2437, 0, 0.7203], ["Te", "2n", 0.264, 0.5, 0.2814]], "relaxed_in": "r²SCAN+rVV10", "starting_structure": "a calculated one from the Alexandria database"}, "ground_state": {"method": "r²SCAN+rVV10", "program": "dft", "energy_above_hull_meV_per_atom": 0, "band_gap_eV": 0.35, "band_gap_with_spin_orbit_eV": 0.1, "magnetic_order": "ferromagnetic", "kind_of_order_is_decided_in_this_method": false}, "notes_on_the_results": {"notes": ["Both edges belong to the majority spin.", "HSE06's state is the lower of two that were found with the d or f orbitals filled differently, by 3 meV per atom.", "The remaining notes are on the crystal's structure and ground state.", "The magnetic order is undecided, since the lowest states are too close to rank with confidence.", "The gap depends on the order: in r²SCAN+rVV10 and on the same k-points, another state, with opposed spins and no net moment, has a gap that is 0.14 eV wider."]}, "run_times": {"this_property": ["HSE06 single point with band energies, 2 runs (8 atoms, 45 k-points, bands at 8 k-points, spin-polarised): 4.7 to 10 min each on 16 vCPUs.", "PBEsol+U single point, 2 runs (8 atoms, 12 k-points, spin-polarised): 10 to 58 s each on 4 vCPUs (Intel Xeon).", "PBEsol+U search for the lowest filling of the orbitals (8 atoms, 12 k-points, spin-polarised, light settings): 2.9 min on 4 vCPUs (Intel Xeon).", "Together these used 4.2 vCPU-hours."]}}